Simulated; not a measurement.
{"material": "an amorphous solid of 24.7% Li₂O, 75.3% B₂O₃ by moles", "nominal_atomic_percent": {"B": 33.42, "Li": 10.96, "O": 55.61}, "how_its_cells_were_made": "The learned potential PET-MAD-S 1.6 cooled 6 melts of about 99 atoms (starting temperature 2300 to 3000 K) at 65 to 82 K/ps, with its pressure corrected to DFT's, to 45% of their starting temperature, and then to 300 K in a few ps. VASP, in r²SCAN+rVV10 without spin, then relaxed each glass's atoms and volume at 0 K. Springs kept the hot anions from pairing. So fast a quench leaves more disorder than a real glass has, and the composition may really crystallise or unmix.", "cell": "Number 2 of 6. One cell's values scatter about the glass's.", "atoms_in_the_cell": {"B": 33, "Li": 11, "O": 55}, "structure": {"method": "A learned potential's quench, last relaxed in r²SCAN+rVV10 by our DFT code.", "cubic_cell_side_angstrom": 10.044, "positions_angstrom": {"B": [[3.59, 7.18, 6.86], [1.64, 1.29, 6.71], [1.19, 1.64, 4.36], [8.87, 3.58, 8.12], [2.66, 3.18, 5.56], [7.67, 1.36, 1.29], [2.9, 3.16, 0.87], [5.06, 4.17, 5.86], [3.85, 4.74, 2.77], [3.5, 8.36, 0.74], [4.04, 9.11, 3.81], [6.42, 3.06, 7.49], [6.73, 5.12, 0.57], [0.3, 9.84, 8.04], [8.25, 7.17, 8.37], [3.81, 0.79, 0.72], [1.49, 7.11, 1.81], [8.07, 9.01, 1.61], [8.55, 9.45, 5.07], [4.6, 4.44, 9.84], [0.84, 3.54, 9.41], [0.95, 4.16, 7.09], [3.7, 6.79, 4.35], [7.92, 3.7, 2.13], [6.18, 4.41, 3.73], [5.96, 1.56, 9.49], [5.12, 6.76, 10.01], [1.18, 7.54, 7.53], [6.15, 10.02, 2.58], [7.16, 1.1, 6.16], [9.44, 7.04, 0.51], [9.21, 6.5, 6.22], [8.06, 9.41, 7.46]], "Li": [[9.29, 7.25, 3.51], [8.34, 4.22, 5.28], [2.31, 6.08, 9.52], [1.3, 5.96, 4.83], [6.28, 6.23, 6.63], [0.33, 1.88, 1.54], [8.85, 0.85, 3.33], [5.68, 8.86, 8.09], [3.9, 2.73, 7.98], [1.05, 9.22, 3.68], [3.34, 1.3, 3.32]], "O": [[0.51, 6.75, 6.66], [0.62, 1.22, 3.24], [3.3, 1.86, 1.4], [2.87, 9.59, 4.16], [1.13, 7.27, 3.05], [5.86, 4.14, 0.2], [7.83, 4.8, 1.29], [6.63, 1.2, 2.29], [7.88, 0.67, 5.05], [8.93, 6.56, 9.37], [6.88, 0.17, 7.14], [0.82, 1.11, 5.62], [0.66, 6.57, 0.78], [1.47, 3.08, 0.47], [4.86, 7.36, 7.19], [7.18, 1.61, 10.03], [6.4, 6.44, 0.3], [8.51, 2.53, 1.81], [8.18, 6.44, 7.17], [4.97, 10.03, 3.28], [0.53, 8.49, 8.26], [1.42, 0.61, 7.87], [4.68, 8.05, 0.08], [1.47, 4.28, 8.38], [5.2, 4.39, 2.8], [2.52, 7.32, 7.81], [9.56, 3.27, 9.27], [6.82, 2.41, 6.23], [7.43, 3.93, 3.43], [2.75, 7.34, 1.22], [7.65, 8.38, 8.45], [4.92, 0.77, 10.0], [6.02, 4.84, 5.04], [3.11, 9.65, 0.92], [2.67, 2.19, 6.68], [9.12, 9.04, 3.95], [8.57, 8.77, 6.25], [8.59, 0.2, 1.31], [3.01, 4.22, 1.85], [9.1, 0.27, 7.98], [3.13, 6.81, 5.6], [9.64, 3.85, 6.97], [5.66, 2.16, 8.32], [8.8, 7.86, 1.38], [9.09, 6.01, 4.99], [7.55, 3.68, 8.11], [3.98, 3.67, 5.29], [2.21, 2.57, 4.34], [4.23, 5.76, 9.66], [5.38, 4.15, 7.18], [4.47, 7.78, 3.84], [3.36, 5.69, 3.61], [1.72, 4.27, 5.98], [6.82, 8.88, 2.17], [3.67, 3.48, 9.7]]}}, "density": {"method": "The volume that VASP's r²SCAN+rVV10 gave after the learned potential's quench.", "known_error": "It was 4% from the measured density (root mean square) in 45 oxide glasses and dense films.", "g_per_cm3": 2.15}, "thermal_conductivity": {"method": "Calculated by the harmonic theory of Allen and Feldman, in r²SCAN+rVV10 without spin, by our plane-wave PAW DFT code. That relaxed the cell's atoms again at its volume, to 0.003 eV/Å, and found its force constants by perturbation theory, at 500 eV and Γ. They were interpolated to 4×4×4 wavevectors, with the long-ranged forces of the Born charges. A mode's diffusivity sums its couplings to the others by the heat flux, and we gave that sum's delta function a Gaussian's standard deviation of 1.9 meV, which is four spacings of the lower half of the modes. The modes have Bose–Einstein statistics, and the structure is frozen at every temperature. Anharmonicity, the long free paths of sound waves, any electrons' heat and a film's interfaces are left out.", "known_error": "It usually reads low, and it failed its check on films. For about 55 bulk oxide glasses at room temperature, it gave a median 0.8 of the measured value, and 0.65 to 1.1 for eight in ten. About a quarter of those were measured as diffusivities, which we multiplied by our own heat capacities. For 19 oxide and nitride films the median was 0.8 too, but that range was 0.5 to 1.6, and it predicted the changes between one laboratory's films no better than assuming none. In–Zn and In–Ga–Zn oxides read 0.45 to 0.75, and no oxide of Hf or Zr could be checked. Other temperatures are nearly unchecked, and the cold values can be much lower still, as Si₃N₄'s was at 100 K.", "at_300_k_w_per_m_k": 0.797, "along_x_y_and_z_at_300_k_w_per_m_k": [0.863, 0.771, 0.758], "by_temperature_w_per_m_k": {"100 K": 0.373, "150 K": 0.514, "200 K": 0.627, "250 K": 0.72, "300 K": 0.797, "400 K": 0.918, "500 K": 1.01, "600 K": 1.07}}, "dielectric_response": {"method": "Perturbation theory in r²SCAN+rVV10 by our DFT code, on a shifted 2×2×2 mesh, with the ions' part from the harmonic modes at Γ. One soft mode can dominate that part in a cell.", "known_error": "These weren't themselves checked against measurements. In 356 oxide cells both constants were a median 2% above those of a method in VASP, whose static constant erred by about 25% against measured oxides. That one was 1.6 to 1.8 times too high for five of nine films with much La or Zr, and only 0.4 to 0.6 of the four highest measured constants, those of Nb₂O₅, SrTa₂O₆, LaLuO₃ and a bismuth borate.", "electronic_dielectric_constant": 2.39, "static_dielectric_constant": 5.43, "mean_born_charges_e": {"B": 2.23, "Li": 1.09, "O": -1.56}}, "run_times": ["r²SCAN+rVV10 relaxation, perturbation theory with a field and Allen–Feldman sums in our DFT code (99 atoms): 285 s on 16 vCPUs (AMD EPYC)."]}